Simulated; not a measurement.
{"formula": "Cu6Zn3Ga2", "space_group": "C2/m", "property": "electric field gradients and quadrupole couplings", "method": {"name": "r²SCAN", "program": "dft", "known_error": "In our tests on 74 crystals, 83 quadrupole couplings of various elements lay typically 10% from the measured ones, and within 25% four times in five, though small ones can be far off."}, "notes": ["The gradients are for atoms at rest. Vzz is the tensor's principal value of largest size. A coupling is the size of eQVzz/h, for the isotope's tabulated quadrupole moment Q (Stone, IAEA, INDC(NDS)-0833, 2021). A site's number counts its element's sites in the structure's order."], "caution": "Some of these results are doubtful; see the notes after them.", "structure": {"cell": {"a": 5.045, "b": 7.879, "c": 7.598, "beta": 107.59}, "sites": [["Cu", "4g", 0, 0.22, 0], ["Cu", "8j", 0.0809, 0.2645, 0.343], ["Zn", "2c", 0, 0, 0.5], ["Zn", "4i", 0.2678, 0, 0.8519], ["Ga", "4i", 0.268, 0, 0.2283]], "relaxed_in": "r²SCAN", "starting_structure": "a calculated one from the Alexandria database"}, "values": {"sites": {"Cu1": {"Vzz_1e21_V_per_m2": -1.66, "asymmetry": 0.31, "Vzz_axis": "at 27° to its shortest bond (to Cu)", "isotope": "63Cu", "quadrupole_coupling_size_MHz": 8.85, "highest_NQR_line_MHz": 4.49}, "Cu2": {"Vzz_1e21_V_per_m2": 2.27, "asymmetry": 0.4, "Vzz_axis": "at 48° to its shortest bond (to Ga)", "isotope": "63Cu", "quadrupole_coupling_size_MHz": 12.1, "highest_NQR_line_MHz": 6.21}, "Zn1": {"Vzz_1e21_V_per_m2": -5.86, "asymmetry": 0.73, "isotope": "67Zn", "quadrupole_coupling_size_MHz": 17.3, "highest_NQR_line_MHz": 4.78}, "Zn2": {"Vzz_1e21_V_per_m2": 2.26, "asymmetry": 0.19, "isotope": "67Zn", "quadrupole_coupling_size_MHz": 6.67, "highest_NQR_line_MHz": 1.99}, "Ga": {"Vzz_1e21_V_per_m2": 7.47, "asymmetry": 0.56, "isotope": "69Ga", "quadrupole_coupling_size_MHz": 30.9, "highest_NQR_line_MHz": 16.2}}}, "ground_state": {"method": "r²SCAN", "program": "dft", "energy_above_hull_meV_per_atom": 87, "magnetic_order": "none"}, "notes_on_the_results": {"notes": ["By Löwdin's projections, Cu1's d orbitals hold 9.78 electrons, and dxy + dx²−y² − (dxz + dyz)/2 − dz² is −0.02, with z along the axis of Vzz; Cu2's d orbitals hold 9.78 electrons, and dxy + dx²−y² − (dxz + dyz)/2 − dz² is +0.01, with z along the axis of Vzz. These counts move charge from anions to cations, so they compare only between sites with like neighbours, and to about 0.03 electron. A positive imbalance makes Vzz more positive, but uneven p orbitals, which aren't counted, often outweigh it.", "At Zn1, Zn2 and Ga, a coarser mesh of k-points may change the gradient by up to a quarter, or by 0.04 × 10²¹ V/m² where it is small."]}, "run_times": {"this_property": ["r²SCAN single point with electric field gradients, 2 runs (11 atoms): 30 s (640 k-points) and 59 s (1,400 k-points) on 16 vCPUs (Intel Xeon).", "r²SCAN single point (11 atoms, 640 k-points): 16 s on 16 vCPUs (AMD EPYC).", "Together these used 28 vCPU-minutes."]}}